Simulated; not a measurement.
{"material": "Tl(0001) on OsB₂(210) (ruthenium diboride structure)", "family": "metal films on borides", "design": {"metal": "Tl(0001)", "substrate": "OsB2(210)"}, "interface": "Tl(0001) on OsB₂(210) (ruthenium diboride structure)", "metal_structure": "hcp", "model": "A clean film on a clean face, at 0 K. It is strained to a common cell with at least six of its atoms to a layer, and never to a smaller one or a multiple of that, even where the two lattices match, so it usually meets the face at many different sites. The work of adhesion is the work to part them, or twice the metal's surface energy if that is less. The contact angle follows from it by the Young–Dupré equation.", "method": "r²SCAN+rVV10 with PAW at 450 eV, in the DFT code. The learned potential PET-MAD searched for the face's reconstruction and the film's placing, and DFT relaxed the lowest that it found, with the ceramic's lower half held and the film's outer layers rigid. There is no dipole correction. Each material's crystal and surface energy, and an insulator's band edges, were calculated once beforehand, and aren't among this design's timed runs.", "check_against_measurements": {"summary": "The work of adhesion was compared with published wetting, mostly read at second hand (Samsonov 1973, Passerone 2006 and 2007, and others). Nearly all is of liquid drops, whose works were divided by 0.78, the median ratio of the liquids' measured tensions to the calculated surface energies. On 18 pairs, changes were 1.21 J/m² off, against 1.36 for predicting none. All 18 were calculated to wet fully, though 13 were measured at over 90°, perhaps on oxidised faces. Each value is then twice the metal's surface energy, whatever the substrate. With one disputed pair, Cu on TiB₂, the method is no better than predicting no change. The height is unchecked. Those pairs are all on TiB₂, ZrB₂ and HfB₂, so the other borides are unchecked, as are films of Sb, Bi and compounds.", "properties": {"work of adhesion": {"bar": "missed, with an error in a change of 1.21 J/m² where at most 0.45 was allowed, and 55% of signs right where 80% were needed", "least_change_taken_as_resolved": "1.3 J/m²"}}}, "work_of_adhesion_J_per_m2": 0.94, "work_to_part_J_per_m2": 1.51, "work_to_part_before_sides_relax_J_per_m2": 1.73, "work_to_part_by_PET_MAD_J_per_m2": 1.11, "given_back_as_sides_relax_J_per_m2": {"film": 0.16, "ceramic": 0.06}, "contact_angle_degrees": 0, "metal_surface_energy_J_per_m2": 0.47, "ceramic_surface_energy_mean_of_both_faces_J_per_m2": 2.79, "first_layer_above_highest_ceramic_atom_angstrom": 1.77, "first_layer_to_nearest_ceramic_atom": {"Tl–B": {"least_angstrom": 2.62, "mean_angstrom": 2.91, "film_atoms": 11, "film_atoms_near_the_least": 6, "near_means_within_angstrom": 0.35}, "Tl–Os": {"least_angstrom": 2.85, "mean_angstrom": 3.09, "film_atoms": 11, "film_atoms_near_the_least": 7, "near_means_within_angstrom": 0.35}}, "in_the_top_angstrom_of_a_cell_of_the_bare_face": "3 B and 2 Os", "area_angstrom2": 119.4, "film_principal_strains": [0.0678, -0.0355], "angle_as_laid_between_film_shortest_in_plane_bond_and_face_shortest_repeat_degrees": 14.9, "k_mesh": [3, 2, 1], "crystals": ["OsB₂ is indexed in Pmmn, with a = 2.871 Å, b = 4.674 Å, c = 4.071 Å, as DFT relaxed it. It started from the Crystallography Open Database's entry 1510804, which PET-MAD relaxed first."], "structure_relaxed_by_PET_MAD": {"cell_angstrom": [[-9.779, 0.0, 0.0], [0.0, -12.214, 0.0], [0.0, 0.0, 29.317]], "elements": ["B", "B", "B", "Os", "Os", "Os", "B", "B", "B", "B", "B", "B", "Os", "Os", "Os", "B", "B", "B", "B", "B", "B", "Os", "Os", "Os", "B", "B", "B", "B", "B", "B", "Os", "Os", "Os", "B", "B", "B", "B", "B", "B", "Os", "Os", "Os", "B", "B", "B", "B", "B", "B", "Os", "Os", "Os", "B", "B", "B", "B", "B", "B", "Os", "Os", "Os", "B", "B", "B", "B", "B", "B", "Os", "Os", "Os", "B", "B", "B", "B", "B", "B", "Os", "Os", "Os", "B", "B", "B", "B", "B", "B", "Os", "Os", "Os", "B", "B", "B", "B", "B", "B", "Os", "Os", "Os", "B", "B", "B", "B", "B", "B", "Os", "Os", "Os", "B", "B", "B", "Tl", "Tl", "Tl", "Tl", "Tl", "Tl", "Tl", "Tl", "Tl", "Tl", "Tl", "Tl", "Tl", "Tl", "Tl", "Tl", "Tl", "Tl", "Tl", "Tl", "Tl", "Tl", "Tl", "Tl", "Tl", "Tl", "Tl", "Tl", "Tl", "Tl", "Tl", "Tl", "Tl", "Tl", "Tl", "Tl", "Tl", "Tl", "Tl", "Tl", "Tl", "Tl", "Tl", "Tl"], "positions_angstrom": [[-8.04, -6.596, 5.5], [-8.04, -2.525, 5.5], [-8.04, -10.668, 5.5], [-8.819, -4.596, 5.911], [-8.819, -0.524, 5.911], [-8.819, -8.667, 5.911], [-9.694, -6.579, 5.973], [-9.694, -2.508, 5.973], [-9.694, -10.651, 5.973], [-5.363, -5.528, 6.166], [-5.363, -1.457, 6.166], [-5.363, -9.6, 6.166], [-6.279, -7.491, 6.41], [-6.279, -3.419, 6.41], [-6.279, -11.562, 6.41], [-7.074, -5.504, 6.522], [-7.074, -1.433, 6.522], [-7.074, -9.576, 6.522], [-2.782, -6.61, 6.831], [-2.782, -2.539, 6.831], [-2.782, -10.682, 6.831], [-3.68, -4.656, 7.118], [-3.68, -0.584, 7.118], [-3.68, -8.727, 7.118], [-4.489, -6.652, 7.223], [-4.489, -2.581, 7.223], [-4.489, -10.723, 7.223], [-0.12, -5.504, 7.437], [-0.12, -1.433, 7.437], [-0.12, -9.575, 7.437], [-1.039, -7.497, 7.566], [-1.039, -3.426, 7.566], [-1.039, -11.568, 7.566], [-1.864, -5.505, 7.938], [-1.864, -1.434, 7.938], [-1.864, -9.576, 7.938], [-7.213, -6.662, 8.157], [-7.213, -2.591, 8.157], [-7.213, -10.734, 8.157], [-8.068, -4.686, 8.539], [-8.068, -0.614, 8.539], [-8.068, -8.757, 8.539], [-8.97, -6.654, 8.666], [-8.97, -2.583, 8.666], [-8.97, -10.725, 8.666], [-4.57, -5.542, 8.838], [-4.57, -1.471, 8.838], [-4.57, -9.614, 8.838], [-5.438, -7.51, 9.104], [-5.438, -3.438, 9.104], [-5.438, -11.581, 9.104], [-6.306, -5.542, 9.371], [-6.306, -1.471, 9.371], [-6.306, -9.614, 9.371], [-1.915, -6.672, 9.524], [-1.915, -2.6, 9.524], [-1.915, -10.743, 9.524], [-2.762, -4.708, 9.816], [-2.767, -0.636, 9.815], [-2.767, -8.779, 9.81], [-3.649, -6.678, 10.045], [-3.646, -2.605, 10.041], [-3.65, -10.751, 10.05], [-9.017, -5.557, 10.248], [-9.014, -1.488, 10.248], [-9.016, -9.628, 10.245], [-0.136, -7.527, 10.414], [-0.135, -3.456, 10.419], [-0.134, -11.599, 10.417], [-0.99, -5.557, 10.752], [-0.986, -1.487, 10.741], [-0.986, -9.629, 10.737], [-6.354, -6.7, 10.94], [-6.353, -2.627, 10.944], [-6.353, -10.772, 10.945], [-7.187, -4.727, 11.281], [-7.193, -0.656, 11.282], [-7.192, -8.795, 11.275], [-8.1, -6.706, 11.443], [-8.1, -2.638, 11.468], [-8.105, -10.775, 11.448], [-3.695, -5.572, 11.655], [-3.697, -1.498, 11.658], [-3.701, -9.642, 11.644], [-4.553, -7.558, 11.815], [-4.547, -3.49, 11.805], [-4.558, -11.625, 11.824], [-5.412, -5.583, 12.01], [-5.42, -1.5, 12.016], [-5.412, -9.647, 12.018], [-1.071, -6.726, 12.321], [-1.057, -2.652, 12.309], [-1.07, -10.794, 12.313], [-1.918, -4.744, 12.554], [-1.902, -0.672, 12.532], [-1.917, -8.807, 12.524], [-2.799, -6.728, 12.695], [-2.788, -2.645, 12.689], [-2.793, -10.792, 12.688], [-8.255, -5.592, 12.907], [-8.237, -1.522, 12.924], [-8.258, -9.651, 12.912], [-9.093, -7.577, 13.102], [-9.094, -3.497, 13.125], [-9.087, -11.646, 13.108], [-0.143, -5.587, 13.379], [-0.13, -1.509, 13.406], [-0.142, -9.643, 13.361], [-11.345, -14.805, 15.435], [-17.387, -13.419, 15.578], [-13.734, -12.54, 14.935], [-12.532, -17.829, 15.339], [-8.531, -16.735, 15.845], [-15.45, -15.892, 14.464], [-12.953, -21.178, 15.164], [-9.508, -20.087, 15.863], [-15.968, -19.396, 14.471], [-10.447, -23.581, 15.659], [-16.206, -22.759, 14.548], [-13.385, -14.372, 18.159], [-9.75, -13.382, 18.322], [-15.902, -11.986, 18.295], [-14.303, -17.67, 18.099], [-10.724, -16.698, 18.374], [-16.779, -15.356, 18.407], [-15.138, -20.965, 17.736], [-11.625, -19.956, 18.293], [-17.672, -18.789, 18.373], [-12.439, -23.265, 18.207], [-8.789, -22.216, 18.316], [-11.45, -14.114, 21.059], [-17.673, -13.004, 21.059], [-14.117, -11.894, 21.059], [-12.339, -17.445, 21.059], [-8.783, -16.335, 21.059], [-15.006, -15.225, 21.059], [-13.228, -20.776, 21.059], [-9.672, -19.666, 21.059], [-15.895, -18.556, 21.059], [-10.561, -22.997, 21.059], [-16.784, -21.887, 21.059], [-13.524, -13.744, 23.817], [-9.968, -12.634, 23.817], [-16.191, -11.523, 23.817], [-14.413, -17.075, 23.817], [-10.857, -15.965, 23.817], [-17.08, -14.854, 23.817], [-15.302, -20.406, 23.817], [-11.746, -19.296, 23.817], [-17.969, -18.186, 23.817], [-12.635, -22.627, 23.817], [-9.079, -21.517, 23.817]]}, "structure_relaxed_by_DFT": {"cell_angstrom": [[-9.779, 0.0, 0.0], [0.0, -12.214, 0.0], [0.0, 0.0, 29.317]], "elements": ["B", "B", "B", "Os", "Os", "Os", "B", "B", "B", "B", "B", "B", "Os", "Os", "Os", "B", "B", "B", "B", "B", "B", "Os", "Os", "Os", "B", "B", "B", "B", "B", "B", "Os", "Os", "Os", "B", "B", "B", "B", "B", "B", "Os", "Os", "Os", "B", "B", "B", "B", "B", "B", "Os", "Os", "Os", "B", "B", "B", "B", "B", "B", "Os", "Os", "Os", "B", "B", "B", "B", "B", "B", "Os", "Os", "Os", "B", "B", "B", "B", "B", "B", "Os", "Os", "Os", "B", "B", "B", "B", "B", "B", "Os", "Os", "Os", "B", "B", "B", "B", "B", "B", "Os", "Os", "Os", "B", "B", "B", "B", "B", "B", "Os", "Os", "Os", "B", "B", "B", "Tl", "Tl", "Tl", "Tl", "Tl", "Tl", "Tl", "Tl", "Tl", "Tl", "Tl", "Tl", "Tl", "Tl", "Tl", "Tl", "Tl", "Tl", "Tl", "Tl", "Tl", "Tl", "Tl", "Tl", "Tl", "Tl", "Tl", "Tl", "Tl", "Tl", "Tl", "Tl", "Tl", "Tl", "Tl", "Tl", "Tl", "Tl", "Tl", "Tl", "Tl", "Tl", "Tl", "Tl"], "positions_angstrom": [[-8.04, -6.596, 5.5], [-8.04, -2.525, 5.5], [-8.04, -10.668, 5.5], [-8.819, -4.596, 5.911], [-8.819, -0.524, 5.911], [-8.819, -8.667, 5.911], [-9.694, -6.579, 5.973], [-9.694, -2.508, 5.973], [-9.694, -10.651, 5.973], [-5.363, -5.528, 6.166], [-5.363, -1.457, 6.166], [-5.363, -9.6, 6.166], [-6.279, -7.491, 6.41], [-6.279, -3.419, 6.41], [-6.279, -11.562, 6.41], [-7.074, -5.504, 6.522], [-7.074, -1.433, 6.522], [-7.074, -9.576, 6.522], [-2.782, -6.61, 6.831], [-2.782, -2.539, 6.831], [-2.782, -10.682, 6.831], [-3.68, -4.656, 7.118], [-3.68, -0.584, 7.118], [-3.68, -8.727, 7.118], [-4.489, -6.652, 7.223], [-4.489, -2.581, 7.223], [-4.489, -10.723, 7.223], [-0.12, -5.504, 7.437], [-0.12, -1.433, 7.437], [-0.12, -9.575, 7.437], [-1.039, -7.497, 7.566], [-1.039, -3.426, 7.566], [-1.039, -11.568, 7.566], [-1.864, -5.505, 7.938], [-1.864, -1.434, 7.938], [-1.864, -9.576, 7.938], [-7.213, -6.662, 8.157], [-7.213, -2.591, 8.157], [-7.213, -10.734, 8.157], [-8.068, -4.686, 8.539], [-8.068, -0.614, 8.539], [-8.068, -8.757, 8.539], [-8.97, -6.654, 8.666], [-8.97, -2.583, 8.666], [-8.97, -10.725, 8.666], [-4.57, -5.542, 8.838], [-4.57, -1.471, 8.838], [-4.57, -9.614, 8.838], [-5.438, -7.51, 9.104], [-5.438, -3.438, 9.104], [-5.438, -11.581, 9.104], [-6.306, -5.542, 9.371], [-6.306, -1.471, 9.371], [-6.306, -9.614, 9.371], [-1.915, -6.672, 9.524], [-1.915, -2.6, 9.524], [-1.915, -10.743, 9.524], [-2.769, -4.696, 9.816], [-2.767, -0.623, 9.81], [-2.77, -8.767, 9.812], [-3.653, -6.667, 10.048], [-3.65, -2.592, 10.041], [-3.654, -10.739, 10.051], [-9.026, -5.566, 10.221], [-9.02, -1.496, 10.225], [-9.025, -9.639, 10.222], [-0.158, -7.536, 10.382], [-0.155, -3.466, 10.382], [-0.158, -11.608, 10.382], [-0.998, -5.557, 10.732], [-0.994, -1.485, 10.724], [-0.995, -9.628, 10.729], [-6.361, -6.696, 10.927], [-6.362, -2.625, 10.936], [-6.362, -10.766, 10.935], [-7.196, -4.713, 11.296], [-7.197, -0.64, 11.303], [-7.202, -8.783, 11.28], [-8.098, -6.702, 11.424], [-8.095, -2.632, 11.449], [-8.1, -10.768, 11.44], [-3.72, -5.552, 11.668], [-3.717, -1.482, 11.658], [-3.72, -9.623, 11.666], [-4.565, -7.534, 11.813], [-4.561, -3.465, 11.81], [-4.572, -11.603, 11.827], [-5.439, -5.573, 12.054], [-5.439, -1.493, 12.039], [-5.438, -9.638, 12.056], [-1.114, -6.712, 12.326], [-1.106, -2.637, 12.292], [-1.104, -10.779, 12.316], [-1.92, -4.718, 12.524], [-1.92, -0.649, 12.51], [-1.914, -8.792, 12.514], [-2.832, -6.698, 12.741], [-2.823, -2.62, 12.732], [-2.821, -10.762, 12.734], [-8.27, -5.606, 12.91], [-8.275, -1.542, 12.934], [-8.273, -9.674, 12.937], [-9.113, -7.576, 13.042], [-9.13, -3.517, 13.049], [-9.113, -11.664, 13.046], [-0.161, -5.6, 13.391], [-0.168, -1.538, 13.411], [-0.162, -9.673, 13.417], [-11.245, -14.923, 15.408], [-17.438, -13.206, 15.534], [-13.741, -12.667, 14.902], [-12.724, -17.852, 15.3], [-8.35, -16.758, 15.747], [-15.329, -15.716, 14.582], [-13.055, -21.202, 15.16], [-9.838, -19.986, 15.787], [-16.061, -19.335, 14.481], [-10.592, -23.548, 15.581], [-16.18, -22.684, 14.583], [-13.486, -14.181, 18.057], [-9.938, -13.198, 18.176], [-15.962, -11.751, 18.153], [-14.509, -17.387, 17.994], [-10.739, -16.603, 18.213], [-16.917, -15.082, 18.256], [-15.268, -20.743, 17.669], [-11.839, -19.712, 18.188], [-17.79, -18.729, 18.25], [-12.641, -23.012, 18.104], [-8.917, -22.083, 18.133], [-11.437, -14.28, 20.834], [-17.66, -13.17, 20.834], [-14.104, -12.06, 20.834], [-12.326, -17.612, 20.834], [-8.77, -16.501, 20.834], [-14.993, -15.391, 20.834], [-13.215, -20.943, 20.834], [-9.659, -19.832, 20.834], [-15.882, -18.722, 20.834], [-10.548, -23.163, 20.834], [-16.771, -22.053, 20.834], [-13.511, -13.91, 23.593], [-9.955, -12.8, 23.593], [-16.178, -11.69, 23.593], [-14.4, -17.241, 23.593], [-10.844, -16.131, 23.593], [-17.067, -15.021, 23.593], [-15.289, -20.572, 23.593], [-11.733, -19.462, 23.593], [-17.956, -18.352, 23.593], [-12.622, -22.793, 23.593], [-9.066, -21.683, 23.593]]}, "work_of_adhesion_is_capped": "The calculated work to part is larger than the metal's own work of cohesion, so the work of adhesion is the latter. The work to part is the interface's, and a margin of under about 0.1 J/m² doesn't settle which would break first.", "run_times": ["search of a film's placings with PET-MAD (152 atoms): 127 s on 16 vCPUs (AMD EPYC).", "r²SCAN+rVV10 relaxation of a slab, 5 runs (44 to 152 atoms): 94 to 538 s each on 16 vCPUs (AMD EPYC, Intel Xeon)."]}